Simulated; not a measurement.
{"series": "On oxides, a metal atom takes 2 SCH₃", "what_changes": "the surface", "about": "These values are gathered from the members' own records, and the series may have further members that aren't given here. A pair of members is compared in the methods that have both. The methods disagree on it if two put it in opposite orders, each by more than any stated margin, and it's otherwise too close to tell if one is within that margin. Signs are counted likewise. A percentage is null where the mean size is within the margin. Agreement between methods doesn't show that they're right.", "quantities": [{"quantity": "the energy to take up the last ligand from its acid, in eV", "methods_and_checks": ["A model of a step in thermal atomic layer etching. Materials and reagents are varied systematically, so this pair needn't be a known or workable etch. Each value is the energy of its equation's right side less the left, so a large positive one is a very unfavourable step. What isn't in square brackets is a gas. Each gas is the one written molecule, though some would condense or form dimers, as those of Al and Ga do strongly. Plane-wave PAW DFT, with no zero-point terms. Learned potentials proposed the structures, r²SCAN+rVV10 converged them, and any other method is a single point on those. RPBE has no dispersion term, so can put a state that dispersion binds, as it does a large adsorbed molecule, far too high. This sort missed our check against whether acetylacetone etches oxide powders continuously, a little or not at all, which tests only an order. Over 9 cases, the energy of an atom's whole removal from one flat face in r²SCAN+rVV10 put 7 of 20 like pairs (35%) in the measured order, where the mark was 75% and chance gives 50%. So these energies alone don't tell which oxides an acid etches. No other acid was tested. Split afterwards, 4 of 6 pairs of one valence were right, but only 3 of the other 14. The likely reason is that these energies lack the entropy of the gas that is used up, and so favour a metal that takes more ligands. With two or more ligands on the atom, one search alone can miss a far lower form. "], "members": [{"member": "amorphous SiO₂ with 1.4 free OH per nm²", "note": "[Si with 1 SCH₃, 1 H] + CH₃SH → [Si with 2 SCH₃, 2 H]. With 2 SCH₃, 1 of the surface's own O has changed site. That state's energy includes this, on which the methods can differ much. By a learned potential, the surface with 2 SCH₃ on its Si atom and 2 H on its O atoms is metastable by about 0.9 eV. The reacting Si is in a strained three-membered ring, so it's probably more reactive than most of a silica surface. The whole face can rebuild to a lower form. Its own record lists a doubt.", "r²SCAN+rVV10": -0.45, "HSE06-D3(BJ)": -0.52, "rev-vdW-DF2": -0.43, "RPBE": 0.06, "ωB97M-V": -0.39}, {"member": "bare MgO(100)", "note": "[Mg with 1 SCH₃, 1 H] + CH₃SH → [Mg with 2 SCH₃, 2 H]. By a learned potential, the surface with 2 SCH₃ on its Mg atom and 2 H on its O atoms is metastable by about 0.6 eV.", "r²SCAN+rVV10": -0.21, "HSE06-D3(BJ)": -0.41, "rev-vdW-DF2": -0.07, "RPBE": 0.36, "ωB97M-V": -0.19}, {"member": "bare bixbyite In₂O₃(111)", "note": "[In with 1 SCH₃, 1 H] + CH₃SH → [In with 2 SCH₃, 2 H]. With 1 SCH₃, 1 of the surface's own O has changed site. That state's energy includes this, on which the methods can differ much. With 2 SCH₃, 1 of the surface's own O has changed site. That state's energy includes this, on which the methods can differ much. By DFT, the surface with 1 SCH₃ on its In atom and 1 H on its O atoms is metastable by about 0.7 eV.", "r²SCAN+rVV10": -1.55, "HSE06-D3(BJ)": -1.68, "rev-vdW-DF2": -1.16, "RPBE": -0.3}, {"member": "bare bixbyite Y₂O₃(111)", "note": "[Y with 1 SCH₃, 1 H] + CH₃SH → [Y with 2 SCH₃, 2 H]. With 1 SCH₃, 1 of the surface's own O has changed site. That state's energy includes this, on which the methods can differ much. With 2 SCH₃, 2 of the surface's own O have changed site. That state's energy includes this, on which the methods can differ much. By a learned potential, the surface with 2 SCH₃ on its Y atom and 2 H on its O atoms is metastable by about 1.1 eV.", "r²SCAN+rVV10": -1.51, "HSE06-D3(BJ)": -1.65, "rev-vdW-DF2": -1.29, "RPBE": -0.65, "ωB97M-V": -1.5}, {"member": "bare monoclinic HfO₂(-111)", "note": "[Hf with 1 SCH₃, 1 H] + CH₃SH → [Hf with 2 SCH₃, 2 H]. With 2 SCH₃, 1 of the surface's own O has changed site. That state's energy includes this, on which the methods can differ much.", "r²SCAN+rVV10": -1.5, "HSE06-D3(BJ)": -1.62, "rev-vdW-DF2": -1.25, "RPBE": -0.23, "ωB97M-V": -1.56}, {"member": "bare monoclinic ZrO₂(-111)", "note": "[Zr with 1 SCH₃, 1 H] + CH₃SH → [Zr with 2 SCH₃, 2 H]. With 2 SCH₃, 1 of the surface's own O has changed site. That state's energy includes this, on which the methods can differ much.", "r²SCAN+rVV10": -1.41, "HSE06-D3(BJ)": -1.56, "rev-vdW-DF2": -1.19, "RPBE": -0.17, "ωB97M-V": -1.47}, {"member": "bare rutile SnO₂(110)", "note": "[Sn with 1 SCH₃, 1 H] + CH₃SH → [Sn with 2 SCH₃, 2 H]. With 2 SCH₃, 1 proton lies under the surface, and no way there was calculated. So that state's energy isn't that of binding on top. By a learned potential, the surface with 2 SCH₃ on its Sn atom and 2 H on its O atoms is metastable by about 1.8 eV. Its own record lists a doubt.", "r²SCAN+rVV10": -0.65, "HSE06-D3(BJ)": -0.53, "rev-vdW-DF2": -0.75, "RPBE": 0.06}, {"member": "bare rutile TiO₂(110)", "note": "[Ti with 1 SCH₃, 1 H] + CH₃SH → [Ti with 2 SCH₃, 2 H]. By a learned potential, the surface with 2 SCH₃ on its Ti atom and 2 H on its O atoms is metastable by about 1.1 eV. Its own record lists a doubt.", "r²SCAN+rVV10": -0.48, "HSE06-D3(BJ)": -0.57, "rev-vdW-DF2": -0.37, "RPBE": 0.63, "ωB97M-V": -0.37}, {"member": "bare wurtzite ZnO(10-10)", "note": "[Zn with 1 SCH₃, 1 H] + CH₃SH → [Zn with 2 SCH₃, 2 H]. With 2 SCH₃, the Zn atom has moved 4.1 Å from its site, and is already partly removed.", "r²SCAN+rVV10": -1.82, "HSE06-D3(BJ)": -1.89, "rev-vdW-DF2": -1.68, "RPBE": -1.22, "ωB97M-V": -1.84}, {"member": "bare α-Al₂O₃(0001)", "note": "[Al with 1 SCH₃, 1 H] + CH₃SH → [Al with 2 SCH₃, 2 H]. With 2 SCH₃, the Al atom has moved 3.0 Å from its site.", "r²SCAN+rVV10": -2.15, "HSE06-D3(BJ)": -2.27, "rev-vdW-DF2": -1.99, "RPBE": -1.32, "ωB97M-V": -2.03}, {"member": "bare β-Ga₂O₃(010)", "note": "[Ga with 1 SCH₃, 1 H] + CH₃SH → [Ga with 2 SCH₃, 2 H]. With 2 SCH₃, 1 of the surface's own O has changed site. That state's energy includes this, on which the methods can differ much. By a learned potential, the surface with 2 SCH₃ on its Ga atom and 2 H on its O atoms is metastable by about 0.2 eV. The whole face can rebuild to a lower form.", "r²SCAN+rVV10": -2.82, "HSE06-D3(BJ)": -2.95, "rev-vdW-DF2": -2.45, "RPBE": -1.5, "ωB97M-V": -2.81}], "agreement": {"margin": 0.03, "all methods but RPBE": {"on_each_member's_sign": {"agree": 11, "disagree": 0}, "on_each_pair's_order": {"agree": 47, "disagree": 5, "too_close_to_tell": 3}}, "all methods": {"on_each_member's_sign": {"agree": 7, "disagree": 4}, "on_each_pair's_order": {"agree": 46, "disagree": 6, "too_close_to_tell": 3}}, "HSE06-D3(BJ) against r²SCAN+rVV10": {"on_each_member's_sign": {"agree": 11, "disagree": 0}, "on_each_pair's_order": {"agree": 50, "disagree": 1, "too_close_to_tell": 4}, "mean_difference": -0.1, "mean_absolute_difference_as_percent_of_the_mean_size": 9.2, "mean_absolute_difference_in_changes_between_members_as_percent_of_their_mean_size": 8.6}, "rev-vdW-DF2 against r²SCAN+rVV10": {"on_each_member's_sign": {"agree": 11, "disagree": 0}, "on_each_pair's_order": {"agree": 50, "disagree": 2, "too_close_to_tell": 3}, "mean_difference": 0.175, "mean_absolute_difference_as_percent_of_the_mean_size": 14.6, "mean_absolute_difference_in_changes_between_members_as_percent_of_their_mean_size": 17.5}, "ωB97M-V against r²SCAN+rVV10": {"on_each_member's_sign": {"agree": 9, "disagree": 0}, "on_each_pair's_order": {"agree": 33, "disagree": 0, "too_close_to_tell": 3}, "mean_difference": 0.0211, "mean_absolute_difference_as_percent_of_the_mean_size": 3.8, "mean_absolute_difference_in_changes_between_members_as_percent_of_their_mean_size": 7.6}, "RPBE against r²SCAN+rVV10": {"on_each_member's_sign": {"agree": 7, "disagree": 4}, "on_each_pair's_order": {"agree": 50, "disagree": 2, "too_close_to_tell": 3}, "mean_difference": 0.934, "mean_absolute_difference_as_percent_of_the_mean_size": 70.6, "mean_absolute_difference_in_changes_between_members_as_percent_of_their_mean_size": 39.3}}}, {"quantity": "the energy for the atom to leave with its ligands, in eV", "methods_and_checks": ["A model of a step in thermal atomic layer etching. Materials and reagents are varied systematically, so this pair needn't be a known or workable etch. Each value is the energy of its equation's right side less the left, so a large positive one is a very unfavourable step. What isn't in square brackets is a gas. Each gas is the one written molecule, though some would condense or form dimers, as those of Al and Ga do strongly. Plane-wave PAW DFT, with no zero-point terms. Learned potentials proposed the structures, r²SCAN+rVV10 converged them, and any other method is a single point on those. RPBE has no dispersion term, so can put a state that dispersion binds, as it does a large adsorbed molecule, far too high. This sort missed our check against whether acetylacetone etches oxide powders continuously, a little or not at all, which tests only an order. Over 9 cases, the energy of an atom's whole removal from one flat face in r²SCAN+rVV10 put 7 of 20 like pairs (35%) in the measured order, where the mark was 75% and chance gives 50%. So these energies alone don't tell which oxides an acid etches. No other acid was tested. Split afterwards, 4 of 6 pairs of one valence were right, but only 3 of the other 14. The likely reason is that these energies lack the entropy of the gas that is used up, and so favour a metal that takes more ligands. With two or more ligands on the atom, one search alone can miss a far lower form. "], "members": [{"member": "bare MgO(100)", "note": "[Mg with 2 SCH₃, 2 H] → [vacancy, 2 H] + Mg(SCH₃)₂. By a learned potential, the surface with 2 SCH₃ on its Mg atom and 2 H on its O atoms is metastable by about 0.6 eV.", "r²SCAN+rVV10": 3.65, "HSE06-D3(BJ)": 4.16, "rev-vdW-DF2": 3.17, "RPBE": 1.97, "ωB97M-V": 3.53}, {"member": "bare wurtzite ZnO(10-10)", "note": "[Zn with 2 SCH₃, 2 H] → [vacancy, 2 H] + Zn(SCH₃)₂. With 2 SCH₃, the Zn atom has moved 4.1 Å from its site, and is already partly removed.", "r²SCAN+rVV10": 3.65, "HSE06-D3(BJ)": 3.72, "rev-vdW-DF2": 3.14, "RPBE": 1.8, "ωB97M-V": 3.63}], "agreement": {"margin": 0.03, "all methods but RPBE": {"on_each_member's_sign": {"agree": 2, "disagree": 0}, "on_each_pair's_order": {"agree": 0, "disagree": 1}}, "all methods": {"on_each_member's_sign": {"agree": 2, "disagree": 0}, "on_each_pair's_order": {"agree": 0, "disagree": 1}}, "HSE06-D3(BJ) against r²SCAN+rVV10": {"on_each_member's_sign": {"agree": 2, "disagree": 0}, "on_each_pair's_order": {"agree": 0, "disagree": 0, "too_close_to_tell": 1}, "mean_difference": 0.29, "mean_absolute_difference_as_percent_of_the_mean_size": 7.9, "mean_absolute_difference_in_changes_between_members_as_percent_of_their_mean_size": null}, "rev-vdW-DF2 against r²SCAN+rVV10": {"on_each_member's_sign": {"agree": 2, "disagree": 0}, "on_each_pair's_order": {"agree": 0, "disagree": 0, "too_close_to_tell": 1}, "mean_difference": -0.495, "mean_absolute_difference_as_percent_of_the_mean_size": 13.6, "mean_absolute_difference_in_changes_between_members_as_percent_of_their_mean_size": null}, "ωB97M-V against r²SCAN+rVV10": {"on_each_member's_sign": {"agree": 2, "disagree": 0}, "on_each_pair's_order": {"agree": 0, "disagree": 0, "too_close_to_tell": 1}, "mean_difference": -0.07, "mean_absolute_difference_as_percent_of_the_mean_size": 1.9, "mean_absolute_difference_in_changes_between_members_as_percent_of_their_mean_size": null}, "RPBE against r²SCAN+rVV10": {"on_each_member's_sign": {"agree": 2, "disagree": 0}, "on_each_pair's_order": {"agree": 0, "disagree": 0, "too_close_to_tell": 1}, "mean_difference": -1.76, "mean_absolute_difference_as_percent_of_the_mean_size": 48.4, "mean_absolute_difference_in_changes_between_members_as_percent_of_their_mean_size": null}}}, {"quantity": "the energy of the whole removal from this site, in eV", "methods_and_checks": ["A model of a step in thermal atomic layer etching. Materials and reagents are varied systematically, so this pair needn't be a known or workable etch. Each value is the energy of its equation's right side less the left, so a large positive one is a very unfavourable step. What isn't in square brackets is a gas. Each gas is the one written molecule, though some would condense or form dimers, as those of Al and Ga do strongly. Plane-wave PAW DFT, with no zero-point terms. Learned potentials proposed the structures, r²SCAN+rVV10 converged them, and any other method is a single point on those. RPBE has no dispersion term, so can put a state that dispersion binds, as it does a large adsorbed molecule, far too high. This sort missed our check against whether acetylacetone etches oxide powders continuously, a little or not at all, which tests only an order. Over 9 cases, the energy of an atom's whole removal from one flat face in r²SCAN+rVV10 put 7 of 20 like pairs (35%) in the measured order, where the mark was 75% and chance gives 50%. So these energies alone don't tell which oxides an acid etches. No other acid was tested. Split afterwards, 4 of 6 pairs of one valence were right, but only 3 of the other 14. The likely reason is that these energies lack the entropy of the gas that is used up, and so favour a metal that takes more ligands. With two or more ligands on the atom, one search alone can miss a far lower form. "], "members": [{"member": "bare MgO(100)", "note": "[surface] + 2 CH₃SH → [vacancy, 2 H] + Mg(SCH₃)₂.", "r²SCAN+rVV10": 2.9, "HSE06-D3(BJ)": 3.01, "rev-vdW-DF2": 2.74, "RPBE": 2.5, "ωB97M-V": 2.91}, {"member": "bare wurtzite ZnO(10-10)", "note": "[surface] + 2 CH₃SH → [vacancy, 2 H] + Zn(SCH₃)₂.", "r²SCAN+rVV10": -0.2, "HSE06-D3(BJ)": -0.26, "rev-vdW-DF2": -0.41, "RPBE": -0.74, "ωB97M-V": -0.24}], "agreement": {"margin": 0.03, "all methods but RPBE": {"on_each_member's_sign": {"agree": 2, "disagree": 0}, "on_each_pair's_order": {"agree": 1, "disagree": 0}}, "all methods": {"on_each_member's_sign": {"agree": 2, "disagree": 0}, "on_each_pair's_order": {"agree": 1, "disagree": 0}}, "HSE06-D3(BJ) against r²SCAN+rVV10": {"on_each_member's_sign": {"agree": 2, "disagree": 0}, "on_each_pair's_order": {"agree": 1, "disagree": 0}, "mean_difference": 0.025, "mean_absolute_difference_as_percent_of_the_mean_size": 5.5, "mean_absolute_difference_in_changes_between_members_as_percent_of_their_mean_size": 5.5}, "rev-vdW-DF2 against r²SCAN+rVV10": {"on_each_member's_sign": {"agree": 2, "disagree": 0}, "on_each_pair's_order": {"agree": 1, "disagree": 0}, "mean_difference": -0.185, "mean_absolute_difference_as_percent_of_the_mean_size": 11.9, "mean_absolute_difference_in_changes_between_members_as_percent_of_their_mean_size": 1.6}, "ωB97M-V against r²SCAN+rVV10": {"on_each_member's_sign": {"agree": 2, "disagree": 0}, "on_each_pair's_order": {"agree": 1, "disagree": 0}, "mean_difference": -0.015, "mean_absolute_difference_as_percent_of_the_mean_size": 1.6, "mean_absolute_difference_in_changes_between_members_as_percent_of_their_mean_size": 1.6}, "RPBE against r²SCAN+rVV10": {"on_each_member's_sign": {"agree": 2, "disagree": 0}, "on_each_pair's_order": {"agree": 1, "disagree": 0}, "mean_difference": -0.47, "mean_absolute_difference_as_percent_of_the_mean_size": 30.3, "mean_absolute_difference_in_changes_between_members_as_percent_of_their_mean_size": 4.5}}}, {"quantity": "the energy of the whole removal from the bulk crystal, in eV", "methods_and_checks": ["A model of a step in thermal atomic layer etching. Materials and reagents are varied systematically, so this pair needn't be a known or workable etch. Each value is the energy of its equation's right side less the left, so a large positive one is a very unfavourable step. What isn't in square brackets is a gas. Each gas is the one written molecule, though some would condense or form dimers, as those of Al and Ga do strongly. Plane-wave PAW DFT, with no zero-point terms. Learned potentials proposed the structures, r²SCAN+rVV10 converged them, and any other method is a single point on those. RPBE has no dispersion term, so can put a state that dispersion binds, as it does a large adsorbed molecule, far too high. This sort missed our check against whether acetylacetone etches oxide powders continuously, a little or not at all, which tests only an order. Over 9 cases, the energy of an atom's whole removal from one flat face in r²SCAN+rVV10 put 7 of 20 like pairs (35%) in the measured order, where the mark was 75% and chance gives 50%. So these energies alone don't tell which oxides an acid etches. No other acid was tested. Split afterwards, 4 of 6 pairs of one valence were right, but only 3 of the other 14. The likely reason is that these energies lack the entropy of the gas that is used up, and so favour a metal that takes more ligands. With two or more ligands on the atom, one search alone can miss a far lower form. "], "members": [{"member": "bare MgO(100)", "note": "[Mg's share of the crystal] + 2 CH₃SH → Mg(SCH₃)₂ + H₂O. It doesn't depend on the face.", "r²SCAN+rVV10": 3.35, "HSE06-D3(BJ)": 3.37, "rev-vdW-DF2": 3.0, "RPBE": 2.29, "ωB97M-V": 3.3}, {"member": "bare wurtzite ZnO(10-10)", "note": "[Zn's share of the crystal] + 2 CH₃SH → Zn(SCH₃)₂ + H₂O. It doesn't depend on the face.", "r²SCAN+rVV10": 1.04, "HSE06-D3(BJ)": 0.9, "rev-vdW-DF2": 0.69, "RPBE": 0.01, "ωB97M-V": 1.02}], "agreement": {"margin": 0.03, "all methods but RPBE": {"on_each_member's_sign": {"agree": 2, "disagree": 0}, "on_each_pair's_order": {"agree": 1, "disagree": 0}}, "all methods": {"on_each_member's_sign": {"agree": 1, "disagree": 0, "too_close_to_tell": 1}, "on_each_pair's_order": {"agree": 1, "disagree": 0}}, "HSE06-D3(BJ) against r²SCAN+rVV10": {"on_each_member's_sign": {"agree": 2, "disagree": 0}, "on_each_pair's_order": {"agree": 1, "disagree": 0}, "mean_difference": -0.06, "mean_absolute_difference_as_percent_of_the_mean_size": 3.6, "mean_absolute_difference_in_changes_between_members_as_percent_of_their_mean_size": 6.9}, "rev-vdW-DF2 against r²SCAN+rVV10": {"on_each_member's_sign": {"agree": 2, "disagree": 0}, "on_each_pair's_order": {"agree": 1, "disagree": 0}, "mean_difference": -0.35, "mean_absolute_difference_as_percent_of_the_mean_size": 15.9, "mean_absolute_difference_in_changes_between_members_as_percent_of_their_mean_size": 0.0}, "ωB97M-V against r²SCAN+rVV10": {"on_each_member's_sign": {"agree": 2, "disagree": 0}, "on_each_pair's_order": {"agree": 1, "disagree": 0}, "mean_difference": -0.035, "mean_absolute_difference_as_percent_of_the_mean_size": 1.6, "mean_absolute_difference_in_changes_between_members_as_percent_of_their_mean_size": 1.3}, "RPBE against r²SCAN+rVV10": {"on_each_member's_sign": {"agree": 1, "disagree": 0, "too_close_to_tell": 1}, "on_each_pair's_order": {"agree": 1, "disagree": 0}, "mean_difference": -1.04, "mean_absolute_difference_as_percent_of_the_mean_size": 47.6, "mean_absolute_difference_in_changes_between_members_as_percent_of_their_mean_size": 1.3}}}]}